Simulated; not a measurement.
{"step": "Al(MeCp)Cl* → Al(MeCp)* + Cl*", "abbreviations": {"MeCp": "methylcyclopentadienyl, C6H7"}, "face": "D0₂₃-ZrAl₃(110)", "about": "Part of a network of reactions for the thermal atomic layer deposition of ZrAl3 on itself. The slab was cut from the crystal at rev-vdW-DF2's lattice (a = 4.007, c = 17.296 Å), and is 8.6 Å thick, with its lowest 57% of atoms held and Al outermost. In rev-vdW-DF2 it had the lowest surface energy of 26 endings of 5 low-index faces that aren't polar, each in its smallest cell, at chemical potentials midway between those of the film's equilibria with its two neighbouring solids. In rev-vdW-DF2's tests of this slab with Cl, CO and an adatom, a finer k-mesh than the energies' moved an energy of adsorption by up to 0.03 eV (1.9%), a wider cell (where the site was the same) by 0.01 eV (0.7%), and more held layers by 0.05 eV (3.6%), where the percentages are of those energies' mean size. The film is taken to be this form of the crystal, though it may grow in another, or be amorphous.", "method": "Plane-wave PAW DFT in our DFT code. rev-vdW-DF2 made the structures and vibrations, from starts that learned potentials proposed, and r²SCAN+rVV10, optB88-vdW and RPBE are single points on those structures. optB88-vdW is close kin to rev-vdW-DF2, so their agreement shows little, and RPBE has no dispersion, so it binds large fragments too weakly. A star marks what is adsorbed. Each fragment is alone in its cell on a clean face, where a film that grows is crowded and rough. Energies are electronic, with no zero-point energy unless they say so. The slab is Al66Zr18, with its lowest 48 atoms held, in a cell of 1.47 nm² by 27.5 Å, with a dipole correction. Its k-mesh is 2×2 shifted for structures and 3×3 shifted for energies, which are extrapolated from a Gaussian smearing of 0.2 eV. Each energy had a search for lower electronic states. rev-vdW-DF2's also tested for a magnet, and the other methods have spin only where it found one. Wavenumbers are with the slab held still, so by the reduced mass the stretch of a bond to one of its atoms is too low, by up to about half where that atom is much the lighter. Reactants and products are each at their lowest found, and apart, from runs that aren't among those timed here. Atoms count as bonded within 1.22 times the sum of their covalent radii plus 0.1 Å, and hollows of different stacking aren't told apart.", "search": "The learned potential PET-MAD began 18 scans and 40 guesses with the bonds half made, and refined the lowest, which it also tried at 24 other places. Another learned potential climbed from 32 copies of the lowest tops. DFT tried 4 of the lowest paths, and a lower one may exist. Moves between sites and conformers are taken to be faster than the step. One calculator jumped between all these structures, which is the likely cause of any warning on its trajectory's energy.", "known_errors": ["Against 15 barriers of small molecules on Ru, Rh, Ir and NiAl, derived from measurements (three are those of functionals that match molecular beams, one of them RPBE), the mean absolute error was 0.41 eV (46% of the mean size) in rev-vdW-DF2, 0.50 (55%) in r²SCAN+rVV10, 0.35 (39%) in optB88-vdW and 0.16 (18%) in RPBE. On average rev-vdW-DF2 put the 7 from the gas 0.56 eV (77%) too low, the 5 splittings on the surface 0.29 eV (31%) too low and the 3 recombinations 0.28 eV (22%) too high. In rev-vdW-DF2, 29 differences between them of over 0.2 eV (0.87 on average) were 58% off, and 86% had the right sign. So rev-vdW-DF2 missed our pass mark (0.2 eV and 25%, with differences under 50% off and 85% right in sign). RPBE met it. Trends between faces are barely tested. No measured case had a halogen, a precursor or a large ligand, or was on Mo or a silicide.", "In all 26 whole reactions that were checked against tabulated enthalpies (of metal halides, carbonyls and RuO₄), all four methods put the way from the gaseous precursor to the film too far uphill, by a mean 1.6 to 1.9 eV a molecule (47% to 57% of the mean size). Their spread doesn't show this error, and how it's shared among the steps is unknown.", "A random 162 steps were searched again on PET-MAD alone, about three times as hard and from another seed. In rev-vdW-DF2 its top was over 0.1 eV lower (about 14% of a typical barrier) in 24, and that much higher in 11. Only 10 of the lower ones were converged saddles that lead to the products, and those were at most 0.5 eV lower.", "As a test of the program alone, VASP made r²SCAN+rVV10 single points on the same structures for 1099 steps of smaller fragments without spin. Its barriers differed from our DFT code's by a mean 0.004 eV (0.6% of their mean size), and by at most 0.03."], "outcome": "The top is a saddle that was converged on DFT's forces, with a negative curvature along its mode. DFT relaxations from its two sides gave the structures before and after it. Those could stop at 0.05 eV/Å, so either may be a shelf and no true minimum.", "top_above_the_reactants_eV": {"rev-vdW-DF2": 0.16, "r²SCAN+rVV10": 0.17, "optB88-vdW": 0.14, "RPBE": 0.05, "range": "0.12 eV, 92% of their mean size (0.03 eV without RPBE)"}, "reaction_energy_eV": {"rev-vdW-DF2": -0.04, "r²SCAN+rVV10": -0.1, "optB88-vdW": -0.01, "RPBE": -0.26, "range": "0.25 eV, 244% of their mean size (0.09 eV without RPBE)", "signs": "too near zero to tell"}, "rates": {"about": "By transition-state theory, at kT/h over the highest in free energy of the top and the two sides, with no tunnelling, diffusion or count of equivalent paths. Where two fragments meet, a constant is per site, and is to be multiplied by both coverages. The adsorbate's atoms vibrate harmonically on a rigid slab, with imaginary modes and those under 50 cm⁻¹ raised to that, which understates the entropy of what is loosely bound.", "°C": [200, 300, 400], "forward": {"rev-vdW-DF2_zero_point_change_to_the_top_eV": -0.01, "rev-vdW-DF2_prefactor_over_the_top_at_300_°C_per_s": "1.0e+13", "log10_rate_constant_per_s": {"rev-vdW-DF2": [11.4, 11.7, 11.9], "r²SCAN+rVV10": [11.3, 11.6, 11.8], "optB88-vdW": [11.6, 11.8, 12.0], "RPBE": [12.5, 12.6, 12.7], "range": [1.2, 1.0, 0.9], "range_without_RPBE": [0.3, 0.2, 0.2]}}, "backward": {"rev-vdW-DF2_zero_point_change_to_the_top_eV": -0.02, "rev-vdW-DF2_prefactor_over_the_top_at_300_°C_per_s": "7.0e+12", "log10_rate_constant_per_s": {"rev-vdW-DF2": [10.9, 11.3, 11.5], "r²SCAN+rVV10": [10.1, 10.6, 11.0], "optB88-vdW": [11.4, 11.7, 11.9], "RPBE": [9.7, 10.3, 10.7], "range": [1.7, 1.4, 1.2], "range_without_RPBE": [1.3, 1.1, 0.9]}}}, "in_rev-vdW-DF2": {"apart": {"Al(MeCp)Cl*": "Al to 4 Al and 1 Zr; Cl to 1 Al", "Al(MeCp)*": "Al to 4 Al and 1 Zr", "Cl*": "Cl to 2 Al"}, "along_the_path": {"before": {"eV_against_the_top_on_the_structures_mesh": -0.15, "parting_Al1–Cl15_Å": 2.39, "bonded": "Al to 4 Al and 1 Zr; Cl to 1 Al"}, "top": {"eV_against_the_top_on_the_structures_mesh": 0.0, "parting_Al1–Cl15_Å": 3.25, "bonded": "Al to 4 Al and 1 Zr; Cl to 1 Al"}, "after": {"eV_against_the_top_on_the_structures_mesh": -0.19, "parting_Al1–Cl15_Å": 3.93, "bonded": "Al to 4 Al and 1 Zr; Cl to 2 Al"}}, "at_the_top": {"bonds_to_the_slab_Å": {"Al1–Zr(s)": [2.67], "Al1–Al(s)": [2.91, 2.92, 2.99, 3.08], "Cl15–Al(s)": [2.25]}, "own_bonds_Å": {"Al1–C6": 2.52, "C2–C6": 1.5, "Al1–C7": 2.1, "C6–C7": 1.44, "Al1–C9": 2.25, "C7–C9": 1.45, "C9–C11": 1.41, "C6–C13": 1.42, "C11–C13": 1.42}, "bader_charge_e": -0.86, "bader_charges_e": {"Al1": 0.69, "C2": 0.03, "C6": -0.1, "C7": -0.41, "C9": -0.27, "C11": -0.1, "C13": -0.13, "Cl15": -0.84}, "work_function_eV": {"clean": 4.21, "with_it": 4.01}, "d_band_centre_of_the_bonded_atoms_when_clean_eV": 1.24, "largest_move_of_a_slab_atom_Å": 0.16, "wavenumbers_cm-1": "42i 37 45 49 67 84 107 118 136 153 183 253 282 324 462 587 611 621 755 785 810 836 872 918 957 997 1011 1036 1059 1197 1220 1319 1357 1367 1393 1420 1439 1470 2926 2977 3004 3107 3114 3121 3142", "structure_Å": "Al1 0.00 0.00 1.21; C2 1.68 2.51 3.09; H3 2.49 2.02 2.53; H4 1.56 3.53 2.70; H5 2.00 2.58 4.14; C6 0.39 1.75 2.98; C7 0.23 0.35 3.26; H8 0.98 -0.32 3.68; C9 -1.19 0.04 3.11; H10 -1.64 -0.93 3.32; C11 -1.84 1.23 2.75; H12 -2.91 1.33 2.55; C13 -0.88 2.27 2.66; H14 -1.09 3.31 2.42; Cl15 0.22 -3.07 2.25; Zr(s) 0.20 -0.18 -1.45; Al(s) 2.76 -0.65 0.03; Al(s) 0.80 -2.66 0.11; Al(s) -2.46 0.33 -0.34; Al(s) -0.38 2.46 -0.31"}}, "run_times": ["a search for a fragment's poses with the learned potential PET-MAD (99 atoms): 1,279 s on 16 vCPUs (Intel Xeon).", "a search for a step's saddles with the learned potential PET-MAD (99 atoms): 1,143 s on 16 vCPUs (AMD EPYC).", "rev-vdW-DF2 search for a saddle and its ends in our DFT code, with the learned potential PET-MAD choosing the steps, 2 runs (99 atoms): 736 to 955 s each on 16 vCPUs (AMD EPYC, Intel Xeon).", "rev-vdW-DF2 relaxation of a slab in our DFT code (84 atoms): 34 s on 16 vCPUs (Intel Xeon).", "rev-vdW-DF2 single point on a slab in our DFT code, with a search for lower electronic states, 3 runs (84 to 99 atoms): 20 to 449 s each on 16 vCPUs (AMD EPYC, Intel Xeon).", "r²SCAN+rVV10 single point on a slab in our DFT code, with a search for lower electronic states, 2 runs (84 to 99 atoms): 112 to 148 s each on 16 vCPUs (AMD EPYC).", "optB88-vdW single point on a slab in our DFT code, with a search for lower electronic states, 2 runs (84 to 99 atoms): 46 to 71 s each on 16 vCPUs (AMD EPYC).", "RPBE single point on a slab in our DFT code, with a search for lower electronic states, 2 runs (84 to 99 atoms): 30 to 51 s each on 16 vCPUs (AMD EPYC).", "searches for saddles and their ends with a learned potential, and not DFT (99 atoms): 23 s on one shared H100.", "rev-vdW-DF2 force constants of an adsorbate by finite differences in our DFT code, 3 runs (99 atoms): 471 to 1,397 s each on 16 vCPUs (AMD EPYC, Intel Xeon)."]}